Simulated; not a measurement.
{"formula": "Ta3N5", "space_group": "Cmcm", "property": "the optical frequencies, with the atoms that move in each", "method": {"name": "lattice dynamics at Γ, starting from the crystal as relaxed in PBE0", "program": "our DFT code", "run_in": "PBE0", "as_run": ["Our DFT code calculated the vibrations at Γ by perturbation theory in PBE0, for the relaxed crystal. The force constants come from a coarser k-mesh than usual, and are corrected by the change that r²SCAN shows between the two."], "in_general": "The harmonic frequencies at the zone centre of the primitive cell are calculated in the ground state's own method and magnetic order, for a metal or an insulator. They leave out the longitudinal shift, anharmonicity and the rest of the zone, so they can't show that a crystal is stable. Against 15 or more crystals' measurements, r²SCAN's and HSE06's highest frequency was typically 2 or 3% off, more if soft. Our DFT code gives the force constants, or VASP the forces on displaced atoms, from which our own scripts take them. The scripts impose the crystal's symmetry and the acoustic sum rule, and find the modes."}, "notes": ["Our DFT code calculated the vibrations at Γ by perturbation theory in PBE0, for the relaxed crystal. The force constants come from a coarser k-mesh than usual, and are corrected by the change that r²SCAN shows between the two."], "values": {"lowest_optical_vibration_at_Γ_in_cm⁻¹": 89, "highest_vibration_at_Γ_without_the_longitudinal_shift_in_cm⁻¹": 913}, "structure": {"cell": {"a": 3.867, "b": 10.247, "c": 10.276}, "sites": [["Ta", "4c", 0, 0.1965, 0.25], ["Ta", "8f", 0, 0.1335, 0.5598], ["N", "4c", 0, 0.763, 0.25], ["N", "8f", 0, 0.0469, 0.1184], ["N", "8f", 0, 0.3072, 0.0742]], "relaxed_in": "PBE0", "starting_structure": "a measured one from the Crystallography Open Database"}, "notes_on_the_results": {"notes": ["Optical vibrations at Γ in cm⁻¹, each with the element that has the largest share of its kinetic energy: 89 (93% Ta), 90 (96% Ta), 91 (93% Ta), 102 (99% Ta), 105 (97% Ta), 121 (99% Ta), 125 (99% Ta), 129 (97% Ta), 143 (99% Ta), 158 (94% Ta), 173 (90% Ta), 187 (97% Ta), 190 (100% N), 202 (94% Ta), 237 (97% Ta), 251 (96% N), 276 (96% Ta), 284 (86% N), 289 (95% N), 311 (94% N), 329 (95% N), 329 (91% N), 408 (95% N), 418 (96% N), 469 (94% N), 479 (96% N), 510 (98% N), 525 (98% N), 530 (97% N), 540 (100% N), 548 (98% N), 555 (97% N), 572 (97% N), 597 (98% N), 598 (99% N), 618 (99% N), 625 (99% N), 704 (99% N), 713 (99% N), 713 (96% N), 755 (99% N), 796 (99% N), 870 (98% N), 885 (99% N), 913 (100% N). In a polar crystal these are the transverse frequencies.", "Each element's frequency in cm⁻¹, if one of its atoms moved in every primitive cell, all in step, with the other atoms held, as a root mean square over sites and directions: Ta 177 and N 572. That leaves out the forces between an atom and its own copies, the nearest 3.9 Å away, so an atom that moved alone could be far faster. The root mean square of all the frequencies at Γ, with the three acoustic ones as zero, is 465 cm⁻¹."]}, "run_times": {"this_calculation": ["Our DFT code, PBE0 DFPT Γ-point phonons with their ground state (16 atoms, 24 k-points): 7.9 min on 16 vCPUs (AMD EPYC).", "Our DFT code, r²SCAN DFPT Γ-point phonons with their ground state, 2 runs (16 atoms): 43 s (24 k-points) and 2.0 min (80 k-points) on 16 vCPUs (AMD EPYC).", "Together these used 2.8 vCPU-hours."]}}